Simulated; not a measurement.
{"formula": "Cd5(BO3)3Cl", "space_group": "Cm", "property": "elastic stiffness", "method": {"name": "r²SCAN, from the stresses under strains of about 1% with the atoms relaxed, at 0 K", "program": "dft", "known_error": "In our tests of r²SCAN on semiconductors and insulators without moments, the bulk modulus was typically 6% from the measured one (167 crystals), and the shear modulus 4%, mostly too high (57)."}, "notes": ["The constants are the independent ones, in Voigt's notation, with x along a and y in the plane of a and b.", "The first three moduli are a polycrystal's, as Hill's means of Reuss's and Voigt's bounds, and they give the sound speeds and the Debye temperature. The hydrostatic bulk modulus is a single crystal's, in the limit of zero pressure. The minimum conductivity is Cahill's estimate of what vibrations alone would carry in the same solid fully disordered, at high temperature, and isn't the crystal's.", "An elastically stable crystal can still have unstable vibrations.", "The remaining notes are on the crystal's structure and ground state.", "The gap of an oxide of Zn, Cd, In or tetravalent Sn in r²SCAN is often half the real one."], "structure": {"cell": {"a": 8.208, "b": 16.065, "c": 3.487, "beta": 99.17}, "sites": [["Cd", "2a", 0, 0, 0], ["Cd", "4b", 0.0722, 0.3716, 0.2532], ["Cd", "4b", 0.1982, 0.1755, 0.6018], ["B", "2a", 0.332, 0, 0.6603], ["B", "4b", 0.3796, 0.3012, 0.0217], ["O", "2a", 0.1619, 0, 0.564], ["O", "4b", 0.0181, 0.1479, 0.0365], ["O", "4b", 0.2271, 0.3202, 0.8112], ["O", "4b", 0.3892, 0.2278, 0.2287], ["O", "4b", 0.4101, 0.076, 0.7047], ["Cl", "2a", 0.7615, 0, 0.3975]], "relaxed_in": "r²SCAN", "starting_structure": "a measured one from the Crystallography Open Database"}, "values": {"bulk_modulus_GPa": 109, "shear_modulus_GPa": 31.1, "young_modulus_GPa": 85.2, "poisson_ratio": 0.37, "elastically_stable": true, "elastic_constants_GPa": {"C11": 180, "C12": 77.3, "C13": 103, "C22": 139, "C23": 89.3, "C33": 149, "C44": 22.9, "C55": 31.2, "C66": 42.1, "C15": 15.6, "C25": 9.0, "C35": 5.8, "C46": 4.8}, "density_g_per_cm3": 5.66, "hydrostatic_bulk_modulus_GPa": 107, "bulk_modulus_bounds_GPa": [107, 112], "shear_modulus_bounds_GPa": [29.7, 32.5], "universal_anisotropy_index": 0.53, "bulk_over_shear_modulus": 3.52, "young_moduli_along_x_y_z_GPa": [103, 83.0, 70.8], "linear_compressibilities_along_x_y_z_per_TPa": [2.53, 4.41, 2.43], "longitudinal_sound_speed_km_per_s": 5.16, "transverse_sound_speed_km_per_s": 2.34, "mean_sound_speed_km_per_s": 2.64, "debye_temperature_K": 338, "minimum_lattice_thermal_conductivity_W_per_m_K": 1.0}, "ground_state": {"method": "r²SCAN", "program": "dft", "energy_above_hull_meV_per_atom": 4, "magnetic_order": "none"}, "run_times": {"this_property": ["r²SCAN relaxation in a fixed cell for the elastic constants, 9 runs (18 atoms, 81 k-points): from 15 s (3 steps) to 34 s (6 steps) on 16 vCPUs (AMD EPYC), summing to 3.8 min."]}}